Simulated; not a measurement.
{"formula": "Y2Pt3Al9", "space_group": "C2/c", "property": "relaxed structure and formation energy", "method": {"name": "r²SCAN", "program": "dft", "known_error": "On alloys and other crystals with few anions or none in our tests, it missed measured formation enthalpies by 0.05 eV per atom and volumes by 1.5% on average. Its competing phases and elements may have used any of our builds. Put on one zero, their energies agreed within 0.13 meV per atom in nine of ten, but about one magnetic run in fifty ended in another state."}, "notes": ["A learned potential took the relaxation's first steps, and DFT finished it. No distortion of lower symmetry was looked for, except any that an order of spins or orbitals brings, so the crystal may be unstable against one.", "The values with spin–orbit coupling rest on a further run, with no atom moved and the spins started along c. All the others leave it out.", "The hull is built from a list of measured and predicted phases of these elements, in the same method. Most of those were relaxed by a learned potential and then loosely by DFT, which in a few left the potential's cell as it was.", "In our tests the cohesive energies of 22 transition metals missed by 0.4 eV per atom on average, and a compound carries its elements' errors in proportion.", "The states at the Fermi level are averaged over about 0.1 eV.", "A label such as Pt1 counts that element's sites, in the structure's order.", "The formation energy is relative to hcp Y (ferromagnetic in r²SCAN, unlike the real metal; the moments lower that metal by about 40 meV per Y atom), fcc Pt and fcc Al.", "Our list of phases has no other structure of this formula, so none was compared."], "caution": "Some of these results are doubtful; see the notes after them.", "structure": {"cell": {"a": 13.206, "b": 7.595, "c": 10.379, "beta": 115.13}, "sites": [["Y", "8f", 0.1691, 0.0841, 0.2496], ["Pt", "4c", 0.25, 0.25, 0], ["Pt", "8f", 0.0854, 0.2429, 0.5001], ["Al", "4e", 0, 0.3735, 0.25], ["Al", "8f", 0.059, 0.0835, 0.9259], ["Al", "8f", 0.1029, 0.3154, 0.7483], ["Al", "8f", 0.1026, 0.4158, 0.0588], ["Al", "8f", 0.2254, 0.417, 0.4288]], "relaxed_in": "r²SCAN", "before_relaxation": {"source": "a calculated one from the Alexandria database", "space_group": "C2/c", "cell": {"a": 13.265, "b": 7.638, "c": 10.428, "beta": 114.95}, "sites": [["Y", "8f", 0.1691, 0.0843, 0.2498], ["Pt", "4c", 0.25, 0.25, 0], ["Pt", "8f", 0.0853, 0.2431, 0.5], ["Al", "4e", 0, 0.3736, 0.25], ["Al", "8f", 0.0585, 0.0831, 0.9247], ["Al", "8f", 0.1032, 0.3149, 0.7485], ["Al", "8f", 0.1036, 0.4157, 0.0609], ["Al", "8f", 0.2251, 0.4168, 0.4271]]}}, "values": {"formation_energy_eV_per_atom": -0.907, "energy_above_hull_meV_per_atom": 41, "cohesive_energy_eV_per_atom": 5.02, "band_gap_eV": 0.0, "states_at_fermi_level_per_eV_per_atom": 0.25, "unenhanced_sommerfeld_coefficient_mJ_per_K2_per_mol_of_atoms": 0.59, "density_g_per_cm3": 7.09, "volume_Å3_per_atom": 16.83, "magnetic_order": "ferromagnetic", "kind_of_order_is_decided_in_this_method": true, "net_moment_μB_per_formula_unit": 0.98, "formation_energy_with_spin_orbit_eV_per_atom": -0.901, "band_gap_with_spin_orbit_eV": 0.0, "states_at_fermi_level_with_spin_orbit_per_eV_per_atom": 0.27, "dimensions_of_bonding": 3, "is_polar": false, "nearest_neighbours_Å": {"Pt–Al": 2.55, "Y–Al": 3.02}, "neighbours": {"Y": "11 Al at 3.02 to 3.16 Å and 6 Pt at 3.42 to 3.47 Å", "Pt1 and Pt2": "8 Al at 2.55 to 2.65 Å and 4 Y at 3.42 to 3.47 Å", "Al1 and Al3": "2 Pt at 2.55 to 2.56 Å, 6 Al at 2.73 to 2.86 Å and 2 Y at 3.10 to 3.16 Å", "Al2": "3 Pt (1 at 2.58 and 2 at 2.63 Å), 6 Al (5 at 2.77 to 2.91 and 1 at 3.31 Å) and 3 Y (1 at 3.04 and 2 at 3.06 Å)", "Al4": "3 Pt (1 at 2.60, 1 at 2.64 and 1 at 2.65 Å), 5 Al at 2.77 to 2.86 Å and 2 Y at 3.09 and 3.10 Å", "Al5": "3 Pt (1 at 2.59 and 2 at 2.62 Å), 5 Al at 2.77 to 2.89 Å and 3 Y (1 at 3.02, 1 at 3.03 and 1 at 3.04 Å)"}, "lowest_mixture_of_other_formulas": [{"formula": "Y4Pt9Al24", "space_group": "P-1", "share_of_atoms": 0.826, "formation_energy_eV_per_atom": -0.993, "structure_is_by_analogy": true}, {"formula": "YAl2", "space_group": "Fd-3m", "share_of_atoms": 0.12, "formation_energy_eV_per_atom": -0.581, "structure_is_from": "the Materials Project"}, {"formula": "YPtAl2", "space_group": "Cmcm", "share_of_atoms": 0.054, "formation_energy_eV_per_atom": -1.08, "structure_is_by_analogy": true}], "energy_above_that_mixture_meV_per_atom": 41}, "notes_on_the_results": {"notes": ["DFT often gives a metal weak moments that the real one lacks, so this one's may not be real."]}, "run_times": {"relaxation_and_ground_state": ["The learned potential PET-MAD, first guess at the structure, which DFT may not use (28 atoms): 11 s on 4 vCPUs (Intel Xeon).", "r²SCAN single point (28 atoms, 18 k-points, spin-polarised): 21 s on 4 vCPUs (AMD EPYC).", "r²SCAN single point, 11 runs: from 9 s (28 atoms, 72 k-points, light settings) to 53 s (28 atoms, 200 k-points, spin-polarised) on 16 vCPUs (AMD EPYC), summing to 5.6 min.", "r²SCAN relaxation, 2 runs (28 atoms, 100 k-points, 5 steps): 15 s and 52 s (spin-polarised) on 16 vCPUs (AMD EPYC).", "r²SCAN single point with band energies (28 atoms, 200 k-points, bands at 154 k-points, spin-polarised): 88 s on 16 vCPUs (AMD EPYC).", "r²SCAN single point with density of states (28 atoms, 48 k-points, 384-point k-mesh for the density of states, spin-polarised): 35 s on 16 vCPUs (AMD EPYC).", "r²SCAN+SOC single point with density of states (28 atoms, 48 k-points, 384-point k-mesh for the density of states): 2.7 min on 16 vCPUs (AMD EPYC).", "Together these used 3.1 vCPU-hours."]}}